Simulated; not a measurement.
{"formula": "SrSnS3", "space_group": "Pnma", "property": "band gap under pressure", "method": {"name": "r²SCAN, from cells of slightly less and more volume with the shape and atoms relaxed, at 0 K", "program": "dft", "known_error": "In our tests of r²SCAN on nine mostly stiff crystals without moments, the gap's dE/d ln V was on average 1.0 eV from the measured one and its dE/dP 7 meV per GPa, though a soft crystal's error per GPa can be many times that."}, "notes": ["The slopes leave out spin–orbit coupling, which can change them.", "The remaining notes are on the crystal's structure and ground state.", "The gap in r²SCAN is typically 20 to 30% too narrow, by our tests."], "caution": "Some of these results are doubtful; see the notes after them.", "values": {"gap_slope_with_pressure_meV_per_GPa": -16.3, "gap_slope_with_log_volume_eV": 0.9, "least_direct_gap_slope_with_log_volume_eV": null, "hydrostatic_bulk_modulus_GPa": 55.4}, "structure": {"cell": {"a": 8.336, "b": 3.888, "c": 14.179}, "sites": [["Sr", "4c", 0.0754, 0.25, 0.1769], ["Sn", "4c", 0.3278, 0.25, 0.9422], ["S", "4c", 0.2039, 0.25, 0.785], ["S", "4c", 0.3472, 0.25, 0.5047], ["S", "4c", 0.4737, 0.25, 0.1043]], "relaxed_in": "r²SCAN", "starting_structure": "a calculated one from the Materials Project"}, "ground_state": {"method": "r²SCAN", "program": "dft", "energy_above_hull_meV_per_atom": 4, "band_gap_eV": 1.12, "band_gap_with_spin_orbit_eV": 1.12, "magnetic_order": "none"}, "notes_on_the_results": {"notes": ["With 2% less and more volume (steps of 0.02 in ln V), and the shape and atoms relaxed, the pressure changes by +1.17 and −1.04 GPa, which is a bulk modulus of 55.4 GPa. Each 1% of volume changes a by 0.51%, b by 0.24% and c by 0.25%.", "The r²SCAN gap changes by −17 meV when squeezed and by +19 meV when stretched, so dE/d ln V is 0.90 eV and dE/dP is −16.3 meV per GPa.", "The least direct gap changes by −22 meV when squeezed and by +7 meV when stretched. Those make no single slope. The squeezed side alone gives a dE/d ln V of 1.10 eV and the stretched side 0.34, and neither counts as a result.", "A slope of under 1 eV in the volume is within the method's error, so even its sign is unsure."]}, "run_times": {"this_property": ["r²SCAN relaxation in a fixed cell, 8 runs (20 atoms, 84 k-points): from 12 s (3 steps) to 25 s (6 steps) on 16 vCPUs (AMD EPYC), summing to 2.2 min.", "r²SCAN single point with band energies, 3 runs (20 atoms, bands at 50 k-points): from 10 s to 14 s (both of those: 24 k-points) on 16 vCPUs (AMD EPYC), summing to 35 s.", "Together these used 45 vCPU-minutes."]}}